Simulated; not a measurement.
{"material": "amorphous Zn₆₃In₁₆Si₁₁Sn₁₀ oxide", "family": "amorphous oxide semiconductors", "design": {"base": "Zn", "second": "In", "second_percent": 16, "third": "Si", "third_percent": 11, "fourth": "Sn", "fourth_percent": 10}, "nominal_atomic_percent": {"In": 6.99, "O": 56.33, "Si": 4.8, "Sn": 4.37, "Zn": 27.51}, "method": "One cell of this glass, which learned potentials quenched from the melt and DFT then relaxed. One cell's values scatter about the glass's. Springs kept the hot anions from pairing. So fast a quench leaves more disorder than a real glass has, and the composition may really crystallise or unmix. VASP then calculated the cells in r²SCAN+rVV10 at one k-point, without spin. A cell counts as relaxed if no force is over 0.15 eV/Å. A learned potential proposes how the ions follow a strain or a field, and directions in which it slides are pinned. That can leave one cell's modulus a fifth too high. The moduli are Voigt's averages, an upper bound. Neighbours are counted within 1.32 times the cation's usual distance to its three nearest anions, and their means are over the cations. The mean bond length averages each kind of bond's median. The formation energy is from the elements' crystals and molecules, whose runs had their own cutoff and k-meshes, with no correction. The electrons' responses are plain r²SCAN's. The spectrum is of independent electrons on a finer mesh, with the empty bands raised by HSE06's shift. Tauc's line is fitted where α is 30,000 to 200,000 per cm, and no gap is given where it ends well below the cells' lowest transitions. The index is at 633 nm, from ε∞ in a finite field, with that spectrum's dispersion.", "check_against_measurements": {"summary": "Against measurements on dense films and bulk glasses of oxides and oxynitrides, this method's mean error, and its root-mean-square error in a change, were: density 1% low and 5% (45 cases); Young's modulus 18% low and 21% (29 cases); index 1% high and 3% (34 cases); dielectric constant κ 3% low and 37% (76 cases); Tauc gap 13% low and 23% (31 cases, and 1 with no value). Over amorphous materials of all sorts, they were 1% high and 2% for 50 bond lengths, and 1% high and 13% for 53 coordination numbers. No formation energy or thermal conductivity was compared.", "properties": {"density": {"bar": "met", "least_change_taken_as_resolved": "12%"}, "Young's modulus": {"bar": "missed, with an error in a change of 21% (23% among films), against a bar of 11% and 64% for predicting no change", "least_change_taken_as_resolved": "26%"}, "refractive index": {"bar": "missed, with an error in a change of 4.1% among films, against a bar of 3.5% and 19% for predicting no change", "least_change_taken_as_resolved": "7%"}, "dielectric constant κ": {"bar": "missed, with an error in a change of 37% (45% among films), against a bar of 15% and 90% for predicting no change", "least_change_taken_as_resolved": "57%"}, "mean bond length": {"bar": "missed, with an error in a change of 2.7% among films, against a bar of 2% and 22% for predicting no change", "least_change_taken_as_resolved": "4%"}, "mean coordination number": {"bar": "missed, with an error in a change of 13% (15% among films), against a bar of 10% and 69% for predicting no change", "least_change_taken_as_resolved": "17%"}}}, "atoms_in_the_cell": {"In": 8, "O": 56, "Si": 4, "Sn": 4, "Zn": 28}, "density_g_per_cm3": 5.594, "youngs_modulus_gpa": 98.37, "mean_coordination": 4.614, "mean_bond_length_angstrom": 2.01, "formation_energy_ev_per_atom": -1.782, "bulk_modulus_gpa": 97.442, "shear_modulus_gpa": 36.933, "failures": [], "structure_from_the_learned_potential": {"cubic_cell_side_angstrom": 10.832, "positions_angstrom": {"In": [[6.118, 4.003, 3.731], [6.738, 6.562, 6.216], [0.535, 2.639, 5.521], [3.989, 2.348, 1.772], [1.817, 4.621, 2.657], [8.022, 4.429, 0.995], [8.41, 3.903, 5.759], [0.739, 8.276, 2.827]], "O": [[5.795, 2.778, 8.268], [3.123, 8.359, 7.802], [3.166, 0.574, 8.202], [4.629, 7.816, 1.549], [3.517, 4.205, 8.76], [3.913, 4.795, 4.031], [2.576, 7.059, 4.702], [1.139, 5.985, 7.323], [2.434, 2.588, 6.248], [0.617, 9.488, 8.913], [2.056, 10.2, 5.615], [5.763, 10.654, 6.421], [7.775, 8.288, 2.72], [10.71, 1.386, 3.948], [10.823, 0.806, 6.632], [7.043, 5.563, 2.61], [1.944, 9.939, 2.818], [8.596, 9.616, 10.805], [6.321, 4.706, 10.581], [7.998, 2.263, 6.997], [9.717, 0.998, 9.528], [8.134, 10.15, 7.633], [0.827, 4.472, 4.446], [8.148, 3.27, 3.867], [10.26, 4.127, 6.614], [7.745, 9.31, 5.128], [0.123, 8.124, 6.174], [4.647, 6.598, 9.691], [2.044, 6.549, 10.059], [6.689, 5.573, 8.2], [1.689, 6.6, 1.84], [5.322, 7.002, 4.557], [6.967, 7.369, 10.337], [10.15, 6.506, 9.342], [6.373, 8.296, 7.161], [5.325, 2.177, 4.828], [3.836, 2.018, 10.626], [9.942, 9.565, 3.632], [5.522, 9.989, 9.413], [5.967, 2.668, 2.125], [8.697, 6.067, 5.455], [9.062, 2.668, 1.284], [0.099, 8.488, 0.767], [0.51, 0.926, 0.728], [9.056, 3.902, 9.713], [10.536, 6.765, 3.704], [6.383, 4.536, 5.77], [3.245, 9.52, 10.798], [4.116, 5.843, 6.531], [0.962, 3.166, 9.184], [4.397, 0.201, 2.844], [0.587, 4.313, 0.741], [2.413, 2.449, 3.089], [3.378, 4.439, 1.15], [7.799, 0.198, 3.136], [9.26, 6.185, 1.223]], "Si": [[8.318, 9.566, 3.617], [3.928, 6.194, 4.947], [6.208, 6.102, 9.669], [7.037, 9.633, 6.55]], "Sn": [[10.406, 2.605, 10.611], [0.102, 6.071, 5.555], [10.473, 10.21, 10.544], [0.257, 6.389, 0.292]], "Zn": [[1.144, 0.935, 2.552], [7.6, 3.401, 8.635], [7.389, 9.832, 9.402], [2.287, 4.167, 10.338], [3.608, 9.483, 1.848], [6.098, 1.036, 3.364], [6.085, 1.741, 6.605], [5.987, 7.245, 2.735], [2.999, 6.186, 8.172], [1.506, 10.8, 7.523], [10.807, 7.729, 8.044], [2.136, 8.294, 6.138], [3.218, 10.695, 4.282], [4.968, 3.396, 9.951], [9.034, 1.808, 3.016], [3.484, 6.398, 0.735], [4.466, 9.76, 7.672], [3.531, 2.939, 4.81], [8.704, 6.401, 3.35], [3.939, 0.275, 9.963], [10.7, 4.761, 8.442], [5.075, 4.361, 7.349], [0.068, 10.41, 5.098], [5.068, 8.43, 10.483], [2.658, 2.498, 8.147], [9.235, 0.943, 7.662], [8.39, 7.873, 0.744], [2.242, 8.495, 9.564]]}}, "structure_relaxed_by_dft": {"cubic_cell_side_angstrom": 10.79, "positions_angstrom": {"In": [[6.076, 3.995, 3.703], [6.709, 6.543, 6.194], [0.525, 2.606, 5.513], [3.976, 2.322, 1.773], [1.799, 4.59, 2.647], [7.973, 4.373, 1.021], [8.377, 3.895, 5.729], [0.768, 8.226, 2.832]], "O": [[5.773, 2.744, 8.249], [3.119, 8.321, 7.783], [3.176, 0.578, 8.163], [4.612, 7.794, 1.525], [3.512, 4.203, 8.716], [3.899, 4.79, 3.995], [2.544, 7.047, 4.657], [1.118, 6.022, 7.281], [2.424, 2.584, 6.232], [0.608, 9.457, 8.878], [2.085, 10.17, 5.615], [5.743, 10.61, 6.359], [7.74, 8.247, 2.705], [10.65, 1.358, 3.961], [10.788, 0.79, 6.622], [6.992, 5.547, 2.593], [1.954, 9.892, 2.83], [8.565, 9.595, 0.015], [6.301, 4.696, 10.549], [7.962, 2.251, 6.941], [9.675, 0.991, 9.499], [8.112, 10.102, 7.607], [0.842, 4.442, 4.447], [8.131, 3.301, 3.819], [10.222, 4.108, 6.597], [7.733, 9.238, 5.116], [0.107, 8.165, 6.114], [4.634, 6.576, 9.645], [2.03, 6.511, 10.014], [6.68, 5.537, 8.16], [1.692, 6.559, 1.834], [5.296, 7.005, 4.544], [6.954, 7.362, 10.279], [10.091, 6.497, 9.302], [6.333, 8.262, 7.153], [5.299, 2.176, 4.787], [3.766, 2.04, 10.581], [9.918, 9.51, 3.6], [5.506, 9.979, 9.374], [5.967, 2.667, 2.076], [8.668, 6.057, 5.441], [9.015, 2.614, 1.267], [0.117, 8.45, 0.768], [0.534, 0.921, 0.728], [9.023, 3.891, 9.678], [10.498, 6.713, 3.674], [6.351, 4.523, 5.74], [3.222, 9.499, 10.753], [4.08, 5.823, 6.492], [0.961, 3.152, 9.138], [4.38, 0.233, 2.807], [0.581, 4.277, 0.749], [2.392, 2.43, 3.084], [3.381, 4.415, 1.152], [7.776, 0.191, 3.142], [9.221, 6.134, 1.22]], "Si": [[8.296, 9.512, 3.605], [3.902, 6.186, 4.912], [6.198, 6.084, 9.626], [7.012, 9.587, 6.526]], "Sn": [[10.371, 2.589, 10.569], [0.096, 6.05, 5.523], [10.438, 10.172, 10.517], [0.252, 6.36, 0.29]], "Zn": [[1.118, 0.908, 2.573], [7.576, 3.376, 8.6], [7.372, 9.797, 9.385], [2.287, 4.109, 10.311], [3.595, 9.454, 1.839], [6.091, 1.033, 3.339], [6.05, 1.727, 6.571], [5.959, 7.234, 2.72], [2.999, 6.174, 8.154], [1.512, 10.758, 7.511], [10.737, 7.731, 7.996], [2.137, 8.264, 6.124], [3.216, 10.699, 4.272], [4.95, 3.398, 9.926], [9.012, 1.795, 3.015], [3.48, 6.365, 0.725], [4.436, 9.745, 7.628], [3.501, 2.935, 4.785], [8.665, 6.353, 3.327], [3.937, 0.295, 9.928], [10.642, 4.753, 8.413], [5.047, 4.333, 7.311], [0.046, 10.257, 5.158], [5.048, 8.414, 10.428], [2.664, 2.494, 8.12], [9.193, 0.946, 7.635], [8.364, 7.834, 0.745], [2.217, 8.458, 9.537]]}}, "run_times": ["melt and quench on the learned potential PET-MAD-S 1.6 (with VASP's single points, to correct its pressure), 6 runs (99 to 103 atoms): 2,815 to 5,811 s each on 16 vCPUs (AMD EPYC, Intel Xeon).", "r²SCAN+rVV10 relaxation in VASP, 6 runs (99 to 103 atoms): 900 to 14,371 s each on 16 vCPUs (AMD EPYC, Intel Xeon).", "r²SCAN response to a field in VASP, 3 runs (101 to 103 atoms): 1,915 to 3,010 s each on 16 vCPUs (AMD EPYC, Intel Xeon).", "r²SCAN response to a field in VASP (again, by damped steps, as the Born charges had missed their sum rule) (103 atoms): 5,336 s on 16 vCPUs (AMD EPYC).", "r²SCAN+rVV10 force constants in VASP, 3 runs (101 to 103 atoms): 1,698 to 2,650 s each on 16 vCPUs (AMD EPYC, Intel Xeon).", "r²SCAN+rVV10 elastic constants in VASP, 5 runs (99 to 103 atoms): 2,416 to 4,575 s each on 16 vCPUs (AMD EPYC, Intel Xeon).", "HSE06 levels in VASP, 3 runs (101 to 103 atoms): 267 to 351 s each on 16 vCPUs (AMD EPYC).", "r²SCAN optical spectrum in VASP, 3 runs (101 to 103 atoms): 1,565 to 2,572 s each on 16 vCPUs (AMD EPYC, Intel Xeon)."]}